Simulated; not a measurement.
{"formula": "C8H10N6O2", "space_group": "P2_1/c", "property": "effective masses", "method": {"name": "r²SCAN+rVV10 without spin–orbit coupling or phonons, as the bare bands' conductivity masses, averaged over each edge's carriers at 300 K", "program": "The DFT code and BoltzTraP2 26.3.1"}, "notes": ["A carrier's mass is the harmonic mean over directions.", "The distance to the next band is the least at one k-point, among the states within 0.1 eV of the edge.", "Values are capped at 50 mₑ. A heavier mass is only rough, and the interpolation's noise can make it far too light.", "Coordinates of k are in the reciprocal axes of the conventional cell.", "The remaining notes are on the crystal's structure and ground state.", "In a crystal of molecules, the gap in r²SCAN+rVV10 was typically 35 to 45% narrower than by G₀W₀ in our tests."], "values": {"electron_mass_mₑ": 19, "electron_masses_by_direction_mₑ": {"at 17° from c": 7.7, "along b": "over 50", "at 17° from the normal to the bc plane": "over 50"}, "electron_density_of_states_mass_mₑ": 22, "effective_density_of_conduction_states_at_300_K_per_cm3": 2.6e+21, "conduction_bottom_at": "zone-boundary point k = (0.5, 0, 0)", "distance_to_the_next_conduction_band_eV": 0.0, "hole_mass_mₑ": 4.6, "hole_masses_by_direction_mₑ": {"at 9° from a": 1.9, "at 9° from the normal to the ab plane": 7.8, "along b": "over 50"}, "hole_density_of_states_mass_mₑ": 7.2, "effective_density_of_valence_states_at_300_K_per_cm3": 4.8e+20, "valence_top_at": "near k = (0.5, 0.04, −0.38)", "distance_to_the_next_valence_band_eV": 0.0}, "structure": {"cell": {"a": 3.936, "b": 8.959, "c": 13.274, "beta": 94.61}, "sites": [["C", "4e", 0.0405, 0.156, 0.0233], ["C", "4e", 0.0677, 0.6025, 0.5833], ["C", "4e", 0.1913, 0.5991, 0.3166], ["C", "4e", 0.2237, 0.0079, 0.7355], ["H", "4e", 0.0356, 0.1786, 0.8631], ["H", "4e", 0.0829, 0.7618, 0.4625], ["H", "4e", 0.1026, 0.116, 0.7247], ["H", "4e", 0.3167, 0.1731, 0.0322], ["H", "4e", 0.3458, 0.6053, 0.5967], ["O", "4e", 0.2904, 0.7299, 0.3092], ["N", "4e", 0.0541, 0.5486, 0.4015], ["N", "4e", 0.3887, 0.5395, 0.1609], ["N", "4e", 0.4649, 0.0833, 0.4026]], "relaxed_in": "r²SCAN+rVV10", "starting_structure": "a measured one from the Crystallography Open Database"}, "ground_state": {"method": "r²SCAN+rVV10", "program": "dft", "energy_above_hull_meV_per_atom": 321, "magnetic_order": "none"}, "notes_on_the_results": {"notes": ["Electrons, whose edge lies at the zone-boundary point k = (0.5, 0, 0): 7.68 mₑ at 17° from c, 57 along b and 140 at 17° from the normal to the bc plane, with a harmonic mean of 19.3. Their density-of-states mass, with all bands and valleys, is 21.8 mₑ. At the edge's own wavevector, the next band lies 0.01 eV higher. Among the states within 0.1 eV of the edge, that vertical distance falls to zero.", "Holes, whose edge lies at a point near k = (0.5, 0.04, −0.38): 1.95 mₑ at 9° from a, 7.82 at 9° from the normal to the ab plane and 97 along b, with a harmonic mean of 4.61. Their density-of-states mass, with all bands and valleys, is 7.16 mₑ. At the edge's own wavevector, the next band lies 0.02 eV lower. Among the states within 0.1 eV of the edge, that vertical distance falls to zero."], "on_the_method": {"known_error": "We have no test on crystals of molecules or on bands as narrow as its electrons' and holes', whose masses depend strongly on the functional, and whose real carriers often hop as small polarons."}}, "run_times": {"this_property": ["r²SCAN+rVV10 single point with band energies, 6 runs (52 atoms, 20 k-points): from 5 s (bands at 1 k-point) to 84 s (bands at 320 k-points) on 16 vCPUs, summing to 2.5 min.", "BoltzTraP2, band interpolation and Boltzmann transport (52 atoms, 6 bands, 329 irreducible k-points): 3 s on 4 vCPUs (Intel Xeon).", "Together these used 40 vCPU-minutes."]}}